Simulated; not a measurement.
{"material": "amorphous Al₆₉Zr₁₇Mg₁₄ oxide", "family": "silicate glasses and oxynitrides", "design": {"base": "Al", "second": "Mg", "second_percent": 14, "third": "Zr", "third_percent": 17, "fourth": null, "fourth_percent": 0, "nitrogen": 0}, "nominal_atomic_percent": {"Al": 27.44, "Mg": 5.57, "O": 60.24, "Zr": 6.76}, "method": "One cell of this glass, which learned potentials quenched from the melt and DFT then relaxed. One cell's values scatter about the glass's. Springs kept the hot anions from pairing. So fast a quench leaves more disorder than a real glass has, and the composition may really crystallise or unmix. VASP then calculated the cells in r²SCAN+rVV10 at one k-point, without spin. A cell counts as relaxed if no force is over 0.15 eV/Å. A learned potential proposes how the ions follow a strain or a field, and directions in which it slides are pinned. That can leave one cell's modulus a fifth too high. The moduli are Voigt's averages, an upper bound. Neighbours are counted within 1.32 times the cation's usual distance to its three nearest anions, and their means are over the cations. The mean bond length averages each kind of bond's median. The formation energy is from the elements' crystals and molecules, whose runs had their own cutoff and k-meshes, with no correction. The electrons' responses are plain r²SCAN's. The spectrum is of independent electrons on a finer mesh, with the empty bands raised by HSE06's shift. Tauc's line is fitted where α is 30,000 to 200,000 per cm, and no gap is given where it ends well below the cells' lowest transitions. The index is at 633 nm, from ε∞ in a finite field, with that spectrum's dispersion.", "check_against_measurements": {"summary": "Against measurements on dense films and bulk glasses of oxides and oxynitrides, this method's mean error, and its root-mean-square error in a change, were: density 1% low and 5% (45 cases); Young's modulus 18% low and 21% (29 cases); index 1% high and 3% (34 cases); dielectric constant κ 3% low and 37% (76 cases); Tauc gap 13% low and 23% (31 cases, and 1 with no value). Over amorphous materials of all sorts, they were 1% high and 2% for 50 bond lengths, and 1% high and 13% for 53 coordination numbers. No formation energy or thermal conductivity was compared.", "properties": {"density": {"bar": "met", "least_change_taken_as_resolved": "12%"}, "Young's modulus": {"bar": "missed, with an error in a change of 21% (23% among films), against a bar of 11% and 64% for predicting no change", "least_change_taken_as_resolved": "26%"}, "refractive index": {"bar": "missed, with an error in a change of 4.1% among films, against a bar of 3.5% and 19% for predicting no change", "least_change_taken_as_resolved": "7%"}, "dielectric constant κ": {"bar": "missed, with an error in a change of 37% (45% among films), against a bar of 15% and 90% for predicting no change", "least_change_taken_as_resolved": "57%"}, "Tauc gap": {"bar": "missed, with an error in a change of 23%, against a bar of 9% and 39% for predicting no change", "least_change_taken_as_resolved": "26%"}, "mean bond length": {"bar": "missed, with an error in a change of 2.7% among films, against a bar of 2% and 22% for predicting no change", "least_change_taken_as_resolved": "4%"}, "mean coordination number": {"bar": "missed, with an error in a change of 13% (15% among films), against a bar of 10% and 69% for predicting no change", "least_change_taken_as_resolved": "17%"}}}, "atoms_in_the_cell": {"Al": 28, "Mg": 5, "O": 61, "Zr": 7}, "density_g_per_cm3": 3.67, "youngs_modulus_gpa": 146.208, "mean_coordination": 4.9, "mean_bond_length_angstrom": 1.907, "formation_energy_ev_per_atom": -3.279, "static_dielectric_constant": 12.792, "refractive_index": 1.791, "tauc_gap_ev": 5.567, "bulk_modulus_gpa": 105.393, "shear_modulus_gpa": 57.617, "electronic_dielectric_constant": 3.144, "hse06_gap_between_levels_at_gamma_ev": 5.48, "failures": [], "structure_from_the_learned_potential": {"cubic_cell_side_angstrom": 10.425, "positions_angstrom": {"Al": [[8.45, 1.865, 1.272], [3.355, 4.742, 3.737], [9.305, 4.815, 8.554], [2.599, 2.502, 2.009], [9.569, 9.92, 1.967], [2.872, 7.337, 0.338], [7.838, 9.812, 7.002], [8.349, 1.998, 8.613], [9.465, 3.887, 5.943], [4.658, 3.505, 8.04], [2.045, 10.039, 0.417], [8.568, 4.875, 3.416], [1.036, 5.802, 4.527], [3.491, 8.763, 7.991], [5.314, 0.885, 7.616], [8.807, 1.997, 3.856], [1.889, 3.65, 7.27], [4.527, 4.792, 1.082], [3.903, 2.38, 5.051], [9.191, 8.168, 4.74], [6.106, 0.263, 4.642], [6.48, 4.714, 9.54], [6.6, 9.638, 1.898], [10.286, 9.942, 7.324], [6.073, 4.088, 5.751], [2.519, 0.944, 7.779], [10.301, 8.321, 9.978], [0.533, 2.87, 9.891]], "Mg": [[2.116, 8.819, 5.403], [1.198, 1.337, 5.017], [0.453, 6.896, 7.16], [3.728, 6.274, 6.645], [6.129, 2.872, 2.777]], "O": [[5.064, 7.725, 7.434], [6.568, 6.471, 9.299], [3.071, 5.629, 0.572], [7.166, 1.397, 3.904], [1.745, 5.412, 2.908], [8.784, 7.796, 0.095], [0.407, 7.397, 5.136], [6.17, 9.242, 3.592], [2.658, 5.464, 5.182], [7.351, 6.127, 3.063], [7.748, 4.099, 5.157], [2.525, 2.305, 6.223], [2.651, 0.89, 1.415], [9.354, 2.118, 10.152], [6.322, 8.044, 1.162], [2.381, 10.059, 9.124], [1.121, 7.157, 0.048], [9.891, 2.286, 5.175], [5.535, 5.9, 5.545], [8.949, 3.328, 7.63], [7.58, 7.548, 5.302], [1.393, 2.325, 8.478], [4.242, 3.096, 1.643], [0.555, 4.676, 6.778], [3.929, 7.947, 9.56], [5.501, 10.3, 9.201], [6.221, 5.078, 0.94], [9.939, 4.938, 4.493], [9.522, 5.539, 1.873], [6.596, 1.979, 8.665], [8.009, 0.006, 1.226], [1.292, 0.107, 6.639], [3.865, 10.281, 7.06], [8.93, 6.137, 7.475], [6.184, 4.61, 7.598], [4.501, 0.888, 4.301], [4.505, 5.745, 2.789], [3.995, 1.87, 8.576], [2.601, 2.93, 3.724], [0.022, 8.513, 8.274], [4.948, 3.686, 4.308], [2.391, 7.716, 7.057], [6.458, 0.175, 6.351], [0.339, 4.601, 9.546], [7.412, 8.534, 8.046], [8.319, 3.27, 2.661], [4.949, 3.84, 9.768], [9.22, 9.494, 5.934], [9.243, 8.702, 3.112], [0.3, 9.727, 0.605], [8.91, 0.47, 7.957], [2.823, 8.737, 1.392], [6.767, 2.295, 0.941], [1.953, 10.237, 3.989], [3.851, 8.2, 4.213], [3.325, 4.568, 7.647], [8.197, 4.691, 9.895], [9.713, 1.185, 2.545], [1.329, 3.227, 1.017], [5.162, 2.575, 6.465], [5.159, 0.165, 1.531]], "Zr": [[3.609, 9.819, 3.018], [6.917, 6.724, 7.092], [5.952, 8.354, 9.525], [7.807, 6.352, 0.969], [0.922, 5.327, 1.058], [5.711, 7.079, 3.896], [5.195, 1.62, 10.42]]}}, "structure_relaxed_by_dft": {"cubic_cell_side_angstrom": 10.408, "positions_angstrom": {"Al": [[8.433, 1.865, 1.278], [3.356, 4.734, 3.734], [9.305, 4.803, 8.532], [2.584, 2.492, 2.018], [9.554, 9.897, 1.957], [2.867, 7.326, 0.316], [7.828, 9.79, 6.985], [8.331, 1.992, 8.603], [9.45, 3.884, 5.935], [4.643, 3.502, 8.037], [2.036, 10.024, 0.404], [8.565, 4.865, 3.414], [1.042, 5.806, 4.506], [3.51, 8.754, 7.97], [5.31, 0.894, 7.6], [8.796, 1.993, 3.856], [1.877, 3.644, 7.269], [4.515, 4.784, 1.075], [3.898, 2.371, 5.048], [9.175, 8.152, 4.732], [6.095, 0.27, 4.634], [6.471, 4.696, 9.531], [6.591, 9.617, 1.906], [10.272, 9.937, 7.304], [6.064, 4.08, 5.747], [2.514, 0.943, 7.762], [10.263, 8.309, 9.947], [0.534, 2.85, 9.887]], "Mg": [[2.115, 8.811, 5.392], [1.203, 1.35, 4.991], [0.465, 6.883, 7.15], [3.716, 6.266, 6.639], [6.123, 2.9, 2.766]], "O": [[5.061, 7.728, 7.411], [6.542, 6.454, 9.291], [3.066, 5.621, 0.555], [7.149, 1.406, 3.89], [1.751, 5.395, 2.898], [8.74, 7.803, 0.085], [0.409, 7.391, 5.126], [6.175, 9.23, 3.6], [2.649, 5.455, 5.179], [7.343, 6.107, 3.063], [7.737, 4.088, 5.144], [2.525, 2.307, 6.223], [2.654, 0.892, 1.393], [9.334, 2.112, 10.139], [6.302, 8.022, 1.181], [2.374, 10.04, 9.098], [1.111, 7.145, 0.02], [9.884, 2.29, 5.169], [5.519, 5.883, 5.541], [8.925, 3.318, 7.615], [7.567, 7.532, 5.293], [1.389, 2.313, 8.468], [4.224, 3.095, 1.655], [0.537, 4.668, 6.791], [3.942, 7.945, 9.546], [5.486, 10.282, 9.179], [6.215, 5.057, 0.953], [9.934, 4.938, 4.491], [9.513, 5.532, 1.872], [6.578, 1.979, 8.66], [7.991, 0.001, 1.223], [1.294, 0.115, 6.611], [3.865, 10.275, 7.041], [8.911, 6.129, 7.466], [6.171, 4.598, 7.596], [4.487, 0.881, 4.293], [4.504, 5.731, 2.783], [3.98, 1.869, 8.57], [2.591, 2.912, 3.732], [0.009, 8.499, 8.244], [4.936, 3.679, 4.309], [2.392, 7.712, 7.043], [6.45, 0.18, 6.343], [0.346, 4.581, 9.532], [7.409, 8.512, 8.029], [8.322, 3.264, 2.652], [4.935, 3.834, 9.764], [9.207, 9.485, 5.913], [9.226, 8.673, 3.097], [0.293, 9.708, 0.593], [8.893, 0.469, 7.942], [2.803, 8.715, 1.383], [6.752, 2.29, 0.946], [1.942, 10.225, 3.965], [3.849, 8.182, 4.199], [3.312, 4.564, 7.643], [8.191, 4.686, 9.875], [9.696, 1.173, 2.545], [1.323, 3.221, 1.026], [5.153, 2.569, 6.462], [5.15, 0.157, 1.539]], "Zr": [[3.599, 9.795, 3.003], [6.902, 6.705, 7.088], [5.97, 8.35, 9.521], [7.798, 6.333, 0.973], [0.923, 5.322, 1.047], [5.712, 7.072, 3.891], [5.176, 1.61, 0.002]]}}, "run_times": ["melt and quench on the learned potential PET-MAD-S 1.6 (with VASP's single points, to correct its pressure), 6 runs (100 to 103 atoms): 2,466 to 7,815 s each on 4 vCPUs (AMD EPYC, Intel Xeon).", "r²SCAN+rVV10 relaxation in VASP, 6 runs (100 to 103 atoms): 227 to 429 s each on 16 vCPUs (AMD EPYC).", "r²SCAN response to a field in VASP, 4 runs (101 to 103 atoms): 1,350 to 1,938 s each on 16 vCPUs (AMD EPYC).", "r²SCAN+rVV10 force constants in VASP, 4 runs (101 to 103 atoms): 425 to 646 s each on 16 vCPUs (AMD EPYC, Intel Xeon).", "r²SCAN+rVV10 elastic constants in VASP, 6 runs (100 to 103 atoms): 569 to 1,591 s each on 16 vCPUs (AMD EPYC).", "HSE06 levels in VASP, 4 runs (101 to 103 atoms): 161 to 331 s each on 16 vCPUs (AMD EPYC, Intel Xeon).", "r²SCAN optical spectrum in VASP, 4 runs (101 to 103 atoms): 376 to 798 s each on 16 vCPUs (AMD EPYC, Intel Xeon)."]}